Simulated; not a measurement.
{"formula": "GdCu3Fe4O12", "space_group": "Im-3", "property": "infrared spectrum", "method": {"name": "r²SCAN+U (U = 2.5 eV on Fe), from the harmonic vibrations at Γ and the Born charges, with those charges from Berry phases, and with the electronic permittivity in HSE06", "program": "dft", "known_error": "In our tests of r²SCAN on 200 measured infrared and Raman lines of 41 crystals, half of the frequencies were within 1.6% and nine in ten within 7%, soft ones worst, but no intensity was compared with a measurement; none of those tests was on a magnet."}, "notes": ["In our tests HSE06's electronic permittivity was 5% below the measured one in MnO, and 7 to 25% below PBEsol+U's in four oxides.", "By symmetry, the optical modes are 2Ag + 2Eg + 4Tg, seen in Raman spectra alone; 11Tu, seen in infrared spectra alone; and 2Au + 2Eu, seen in neither.", "Only a few kinds of bond are examined in naming a mode's motion, so it may also stretch others.", "The magnetic order has less symmetry than the atoms, and the modes are averaged over its domains, so any splitting that it causes is left out.", "The lines are at their harmonic, transverse frequencies. Stability away from Γ wasn't calculated. Intensities are areas, averaged over directions and for a mole of the formula as it's written. A relative one has the largest as 100, and is null where symmetry forbids the line. Only the main shares of the kinetic energy are given.", "The remaining notes are on the crystal's structure and ground state.", "The measured crystal that matches it was made under high pressure, and may be only metastable at normal pressure.", "r²SCAN binds monovalent Cu in oxides too weakly against divalent Cu and the metal, by about 0.1 eV for each Cu atom in our test against measurement. So it makes Cu₂O unstable against CuO and Cu, though the real one is stable.", "In our tests on oxides, the gap in r²SCAN with a U missed measured ones by 0.5 eV on average, and was about as often too wide as too narrow.", "r²SCAN+U can choose the wrong magnetic order, or give one to a crystal that really has none."], "values": {"infrared_active_lines": 11, "strongest_line_cm-1": 492, "its_intensity_km_per_mol": 11588, "total_intensity_km_per_mol": 19357, "highest_polar_longitudinal_frequency_cm-1": 653, "lines": [{"frequency_cm-1": 80, "symmetry": "Tu", "relative_intensity": 4, "raman_active": false, "kinetic_energy": "Gd 66%"}, {"frequency_cm-1": 152, "symmetry": "Tu", "relative_intensity": 1, "raman_active": false, "kinetic_energy": "Cu 60%, Fe 24%, O 15%"}, {"frequency_cm-1": 163, "symmetry": "Eu", "relative_intensity": null, "raman_active": false, "kinetic_energy": "Fe 93%"}, {"frequency_cm-1": 175, "symmetry": "Tu", "relative_intensity": 0, "raman_active": false, "kinetic_energy": "Cu 58%, O 28%"}, {"frequency_cm-1": 209, "symmetry": "Au", "relative_intensity": null, "raman_active": false, "kinetic_energy": "Fe 89%"}, {"frequency_cm-1": 232, "symmetry": "Tu", "relative_intensity": 8, "raman_active": false, "kinetic_energy": "Fe 56%, Cu 38%"}, {"frequency_cm-1": 235, "symmetry": "Tg", "relative_intensity": null, "raman_active": true, "kinetic_energy": "O 100%"}, {"frequency_cm-1": 280, "symmetry": "Tu", "relative_intensity": 32, "raman_active": false, "kinetic_energy": "O 51%, Fe 43%"}, {"frequency_cm-1": 309, "symmetry": "Tu", "relative_intensity": 0, "raman_active": false, "kinetic_energy": "Fe 74%, O 19%"}, {"frequency_cm-1": 336, "symmetry": "Tu", "relative_intensity": 3, "raman_active": false, "kinetic_energy": "O 40%, Fe 35%, Cu 25%"}, {"frequency_cm-1": 346, "symmetry": "Eg", "relative_intensity": null, "raman_active": true, "kinetic_energy": "O 100%"}, {"frequency_cm-1": 415, "symmetry": "Tu", "relative_intensity": 14, "raman_active": false, "kinetic_energy": "O 57%, Cu 32%"}, {"frequency_cm-1": 435, "symmetry": "Tg", "relative_intensity": null, "raman_active": true, "kinetic_energy": "O 100%"}, {"frequency_cm-1": 460, "symmetry": "Ag", "relative_intensity": null, "raman_active": true, "kinetic_energy": "O 100%"}, {"frequency_cm-1": 481, "symmetry": "Tg", "relative_intensity": null, "raman_active": true, "kinetic_energy": "O 100%", "motion": "stretches Cu–O"}, {"frequency_cm-1": 486, "symmetry": "Au", "relative_intensity": null, "raman_active": false, "kinetic_energy": "O 89%"}, {"frequency_cm-1": 492, "symmetry": "Tu", "relative_intensity": 100, "raman_active": false, "kinetic_energy": "O 86%"}, {"frequency_cm-1": 512, "symmetry": "Eu", "relative_intensity": null, "raman_active": false, "kinetic_energy": "O 93%"}, {"frequency_cm-1": 565, "symmetry": "Ag", "relative_intensity": null, "raman_active": true, "kinetic_energy": "O 100%", "motion": "stretches Cu–O"}, {"frequency_cm-1": 587, "symmetry": "Tu", "relative_intensity": 3, "raman_active": false, "kinetic_energy": "O 77%, Cu 23%", "motion": "stretches Cu–O"}, {"frequency_cm-1": 590, "symmetry": "Tg", "relative_intensity": null, "raman_active": true, "kinetic_energy": "O 100%"}, {"frequency_cm-1": 599, "symmetry": "Eg", "relative_intensity": null, "raman_active": true, "kinetic_energy": "O 100%", "motion": "stretches Cu–O"}, {"frequency_cm-1": 604, "symmetry": "Tu", "relative_intensity": 1, "raman_active": false, "kinetic_energy": "O 88%", "motion": "stretches Cu–O"}]}, "structure": {"cell": {"a": 7.379}, "sites": [["Gd", "2a", 0, 0, 0], ["Cu", "6b", 0, 0.5, 0.5], ["Fe", "8c", 0.25, 0.25, 0.25], ["O", "24g", 0, 0.1654, 0.3096]], "relaxed_in": "r²SCAN+U (U = 2.5 eV on Fe)", "starting_structure": "a measured one from the Crystallography Open Database"}, "ground_state": {"method": "r²SCAN+U", "program": "dft", "energy_above_hull_meV_per_atom": 13, "magnetic_order": "antiferromagnetic"}, "notes_on_the_results": {"notes": ["The Born charges, as means over directions and each element's atoms, are 4.33 for Gd, 2.01 for Cu, 4.54 for Fe and −2.38 for O. A line's dipole needn't follow from the mean Born charges, since their principal values run from 1.24 to 3.32 for Cu and from −3.06 to −1.24 for O. A flat surface's strongest phonon polariton, at which the permittivity is −1, lies at 637 cm⁻¹."]}, "run_times": {"this_property": ["r²SCAN+U finite-difference Γ-point phonons with their ground state (40 atoms, 54 k-points, spin-polarised): 7.2 min on 16 vCPUs (AMD EPYC).", "r²SCAN+U single point with Berry-phase polarisation, 12 runs (40 atoms, 5×5×5 k-mesh, spin-polarised): 20 s to 2.9 min each on 16 vCPUs, summing to 25 min.", "HSE06 single point (40 atoms, 3×3×3 k-mesh, spin-polarised): 70 s on 16 vCPUs (AMD EPYC).", "HSE06 DFPT permittivity and Born charges with their ground state (40 atoms, 3×3×3 k-mesh, further k-points of its own for the field's response, spin-polarised): 8.1 min on 32 vCPUs (AMD EPYC).", "Together these used 13 vCPU-hours."]}}